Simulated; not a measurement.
{"formula": "CrNb2Te6", "space_group": "P-1", "property": "band gap", "method": {"name": "HSE06, without phonons or spin–orbit coupling", "program": "dft", "known_error": "In our tests HSE06 left no gap in two magnets that are measured to have one of about 1 eV or more."}, "notes": ["The calculation keeps the crystal's symmetry, so it could miss a gap that needs orbitals or charges to order, or atoms to pair.", "Spin–orbit coupling, which is left out, can open a gap in a partly filled 4d or 5d shell.", "The remaining notes are on the crystal's structure and ground state.", "r²SCAN+rVV10 can give a metal moments that are too large, or that the real one lacks, and can choose the wrong order."], "caution": "The crystal's structure or ground state is in some doubt; see the notes after the results.", "values": {"band_gap_eV": 0.0}, "structure": {"cell": {"a": 7.366, "b": 8.228, "c": 8.947, "alpha": 110.06, "beta": 102.14, "gamma": 90.03}, "sites": [["Cr", "2i", 0.249, 0.006, 0.0075], ["Nb", "2i", 0.1017, 0.3491, 0.3477], ["Nb", "2i", 0.4079, 0.6519, 0.6538], ["Te", "2i", 0.0019, 0.7568, 0.9989], ["Te", "2i", 0.1666, 0.4087, 0.6784], ["Te", "2i", 0.1678, 0.918, 0.6765], ["Te", "2i", 0.3307, 0.5922, 0.3179], ["Te", "2i", 0.3338, 0.0837, 0.3365], ["Te", "2i", 0.4957, 0.7607, 0.0002]], "relaxed_in": "r²SCAN+rVV10", "starting_structure": "a guess, made by putting other elements into a known structure and scaling its cell"}, "ground_state": {"method": "r²SCAN+rVV10", "program": "dft", "energy_above_hull_meV_per_atom": 49, "band_gap_eV": 0.0, "band_gap_with_spin_orbit_eV": 0.0, "magnetic_order": "antiferromagnetic"}, "notes_on_the_results": {"notes": ["The remaining notes are on the crystal's structure and ground state.", "The crystal's relaxation began in space group C2/m with 9 atoms in the primitive cell, and didn't keep that symmetry.", "Against the structure on which the magnetic orders were first compared, the lowest one's relaxation strains the crystal by up to 1.0% and shifts atoms by up to 0.12 Å."]}, "run_times": {"this_property": ["HSE06 single point with band energies, 2 runs (36 atoms, 4 k-points, bands at 11 k-points, spin-polarised): 5.2 to 5.8 min each on 32 vCPUs (Intel Xeon).", "PBEsol+U single point, 8 runs (36 atoms, 4 k-points, spin-polarised): 30 s to 3.7 min each on 4 vCPUs (Intel Xeon), summing to 14 min.", "PBEsol+U search for the lowest filling of the orbitals (36 atoms, 4 k-points, spin-polarised, light settings): 6.6 min on 16 vCPUs (AMD EPYC).", "Together these used 8.6 vCPU-hours."]}}